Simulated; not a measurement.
{"formula": "Ti2Nb3Pd", "space_group": "P-1", "property": "plasma frequency and Fermi velocity", "method": {"name": "r²SCAN", "program": "The DFT code and BoltzTraP2 26.3.1", "known_error": "In our tests on 28 metals, its plasma frequencies missed the measured ones by 13% in the median and were mostly too high, most of all in the magnets Fe and FeSn, at 1.7 and 2.6 times the measured."}, "notes": ["BoltzTraP2 interpolated the bands from 12244 irreducible k-points. The sums over the Fermi surface are at 300 K, without spin–orbit coupling. The plasma frequency is Drude's, unscreened. All electrons are taken to have one mean free path λ, which isn't calculated. Correlations that make electrons heavier are left out.", "These are the figures of the magnetic order that is given, and can change much with that order."], "caution": "The crystal's structure or ground state is in some doubt; see the notes after the results.", "values": {"plasma_frequency_eV": 3.24, "rms_fermi_velocity_1e5_m_per_s": 2.8, "resistivity_times_mean_free_path_1e-16_ohm_m2": 14.4, "lowest_plasma_frequency_eV": 2.6, "highest_plasma_frequency_eV": 3.6, "resistivity_times_mean_free_path_along_best_axis_1e-16_ohm_m2": 12.2, "resistivity_times_mean_free_path_along_worst_axis_1e-16_ohm_m2": 20.0, "spin_polarisation_of_current_percent": -1}, "structure": {"cell": {"a": 2.804, "b": 7.936, "c": 9.579, "alpha": 106.37, "beta": 95.22, "gamma": 90.75}, "sites": [["Ti", "2i", 0.1343, 0.3781, 0.3785], ["Ti", "2i", 0.2159, 0.955, 0.6204], ["Nb", "2i", 0.0431, 0.7947, 0.131], ["Nb", "2i", 0.2916, 0.5436, 0.8752], ["Nb", "2i", 0.3768, 0.1258, 0.1339], ["Pd", "2i", 0.4626, 0.7108, 0.3838]], "relaxed_in": "r²SCAN", "starting_structure": "a calculated one from the Alexandria database"}, "ground_state": {"method": "r²SCAN", "program": "dft", "energy_above_hull_meV_per_atom": 92, "magnetic_order": "ferrimagnetic", "kind_of_order_is_decided_in_this_method": false}, "notes_on_the_results": {"notes": ["The plasma frequency is 3.60 eV at 19° from b, 3.42 at 21° from a and 2.60 at 5° from the normal to the ab plane, with a root mean square of 3.24.", "The resistivity times λ is 12.2 × 10⁻¹⁶ Ω m² at 10° from [1−10], 13.1 at 31° from a and 20.0 at 5° from the normal to the ab plane, with a harmonic mean of 14.4.", "The mean plasma frequency is 2.27 eV for the majority spin and 2.30 eV for the minority spin, which add in squares. In these sums the two spins have 0.44 and 0.43 states per eV and atom, with root-mean-square velocities of 2.78 and 2.82 × 10⁵ m/s. With one relaxation time, the current's spin polarisation is 1%, in favour of the minority spin.", "The remaining notes are on the crystal's structure and ground state.", "DFT often gives a metal weak moments that the real one lacks, so this one's may not be real."]}, "run_times": {"this_property": ["r²SCAN single point with band energies, 42 runs (12 atoms, 500 k-points, spin-polarised): from 43 s (bands at 274 k-points) to 3.5 min (bands at 532 k-points) on 16 vCPUs, summing to 88 min.", "BoltzTraP2, band interpolation and Boltzmann transport, 3 runs (12 atoms): from 6 s (22 bands, 202 irreducible k-points) to 16 s (25 bands, 1,531 irreducible k-points) on 4 vCPUs (AMD EPYC), summing to 30 s.", "BoltzTraP2, band interpolation and Boltzmann transport, 2 runs (12 atoms, 25 bands): 41 s (4,372 irreducible k-points) and 6.9 min (12,244 irreducible k-points) on 32 vCPUs.", "Together these used 28 vCPU-hours."]}}